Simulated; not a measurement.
{"material": "amorphous Ta₅₉Al₂₅Ba₁₆ oxide", "family": "optical oxide films and glasses", "design": {"base": "Ta", "second": "Al", "second_percent": 25, "third": "Ba", "third_percent": 16, "fourth": null, "fourth_percent": 0}, "nominal_atomic_percent": {"Al": 8.31, "Ba": 5.32, "O": 66.78, "Ta": 19.6}, "method": "One cell of this glass, which learned potentials quenched from the melt and DFT then relaxed. One cell's values scatter about the glass's. Springs kept the hot anions from pairing. So fast a quench leaves more disorder than a real glass has, and the composition may really crystallise or unmix. VASP then calculated the cells in r²SCAN+rVV10 at one k-point, without spin. A cell counts as relaxed if no force is over 0.15 eV/Å. A learned potential proposes how the ions follow a strain or a field, and directions in which it slides are pinned. That can leave one cell's modulus a fifth too high. The moduli are Voigt's averages, an upper bound. Neighbours are counted within 1.32 times the cation's usual distance to its three nearest anions, and their means are over the cations. The mean bond length averages each kind of bond's median. The formation energy is from the elements' crystals and molecules, whose runs had their own cutoff and k-meshes, with no correction. The electrons' responses are plain r²SCAN's. The spectrum is of independent electrons on a finer mesh, with the empty bands raised by HSE06's shift. Tauc's line is fitted where α is 30,000 to 200,000 per cm, and no gap is given where it ends well below the cells' lowest transitions. The index is at 633 nm, from ε∞ in a finite field, with that spectrum's dispersion.", "check_against_measurements": {"summary": "Against measurements on dense films and bulk glasses of oxides and oxynitrides, this method's mean error, and its root-mean-square error in a change, were: density 1% low and 5% (45 cases); Young's modulus 18% low and 21% (29 cases); index 1% high and 3% (34 cases); dielectric constant κ 3% low and 37% (76 cases); Tauc gap 13% low and 23% (31 cases, and 1 with no value). Over amorphous materials of all sorts, they were 1% high and 2% for 50 bond lengths, and 1% high and 13% for 53 coordination numbers. No formation energy or thermal conductivity was compared.", "properties": {"density": {"bar": "met", "least_change_taken_as_resolved": "12%"}, "Young's modulus": {"bar": "missed, with an error in a change of 21% (23% among films), against a bar of 11% and 64% for predicting no change", "least_change_taken_as_resolved": "26%"}, "refractive index": {"bar": "missed, with an error in a change of 4.1% among films, against a bar of 3.5% and 19% for predicting no change", "least_change_taken_as_resolved": "7%"}, "dielectric constant κ": {"bar": "missed, with an error in a change of 37% (45% among films), against a bar of 15% and 90% for predicting no change", "least_change_taken_as_resolved": "57%"}, "Tauc gap": {"bar": "missed, with an error in a change of 23%, against a bar of 9% and 39% for predicting no change", "least_change_taken_as_resolved": "26%"}, "mean bond length": {"bar": "missed, with an error in a change of 2.7% among films, against a bar of 2% and 22% for predicting no change", "least_change_taken_as_resolved": "4%"}, "mean coordination number": {"bar": "missed, with an error in a change of 13% (15% among films), against a bar of 10% and 69% for predicting no change", "least_change_taken_as_resolved": "17%"}}}, "atoms_in_the_cell": {"Al": 8, "Ba": 6, "O": 68, "Ta": 20}, "density_g_per_cm3": 6.654, "youngs_modulus_gpa": 80.769, "mean_coordination": 5.971, "mean_bond_length_angstrom": 2.189, "formation_energy_ev_per_atom": -3.151, "static_dielectric_constant": 14.134, "refractive_index": 1.957, "tauc_gap_ev": 4.893, "bulk_modulus_gpa": 63.426, "shear_modulus_gpa": 31.36, "electronic_dielectric_constant": 3.705, "hse06_gap_between_levels_at_gamma_ev": 4.633, "failures": [], "structure_from_the_learned_potential": {"cubic_cell_side_angstrom": 11.373, "positions_angstrom": {"Al": [[1.262, 8.974, 0.82], [2.01, 5.589, 0.56], [8.462, 2.603, 9.312], [7.217, 7.216, 10.83], [11.022, 3.456, 0.861], [6.569, 1.723, 7.054], [6.955, 7.621, 6.107], [7.476, 9.722, 3.803]], "Ba": [[11.174, 2.818, 6.685], [0.45, 7.24, 6.292], [6.127, 10.91, 9.893], [6.17, 6.104, 2.678], [2.898, 1.465, 0.556], [2.141, 4.031, 3.603]], "O": [[10.839, 9.352, 5.12], [7.316, 8.618, 9.799], [9.798, 11.087, 10.635], [8.253, 2.404, 6.313], [6.94, 8.255, 4.543], [8.84, 9.155, 2.887], [3.601, 2.125, 4.798], [1.056, 0.375, 4.665], [5.688, 6.432, 10.931], [0.952, 5.891, 10.432], [9.203, 5.062, 5.545], [1.783, 2.972, 9.084], [6.274, 1.331, 5.221], [6.057, 8.825, 7.056], [4.522, 8.099, 2.875], [3.45, 3.544, 7.148], [11.112, 1.713, 0.824], [10.487, 11.201, 2.792], [8.412, 11.138, 4.619], [5.007, 1.065, 7.637], [3.443, 0.139, 3.192], [0.237, 4.8, 4.919], [10.018, 1.896, 4.472], [3.794, 10.149, 5.57], [11.338, 5.072, 8.288], [4.307, 10.26, 0.627], [1.931, 8.869, 10.505], [6.125, 10.388, 2.912], [10.436, 0.274, 6.706], [8.507, 7.491, 6.958], [10.534, 7.647, 9.015], [1.185, 10.848, 0.584], [7.862, 1.799, 2.493], [4.521, 4.697, 4.866], [10.843, 9.061, 1.124], [8.943, 10.026, 8.239], [6.496, 5.879, 6.269], [4.194, 9.539, 8.746], [2.41, 1.0, 6.889], [10.221, 6.572, 0.439], [5.334, 2.883, 2.702], [10.22, 4.084, 10.768], [1.327, 4.017, 1.022], [5.931, 3.454, 6.65], [8.296, 4.091, 8.269], [5.597, 1.154, 0.506], [1.547, 7.198, 1.179], [3.311, 5.681, 1.931], [0.558, 10.822, 8.86], [2.169, 8.978, 7.492], [2.197, 6.778, 4.354], [10.359, 4.013, 2.41], [2.683, 5.797, 7.751], [8.438, 6.397, 9.776], [2.325, 9.212, 2.324], [7.85, 7.567, 1.01], [5.896, 4.082, 0.51], [5.33, 5.241, 8.538], [7.924, 2.51, 11.003], [4.485, 2.914, 9.718], [7.255, 3.633, 4.385], [7.435, 1.384, 8.545], [10.056, 1.897, 8.93], [4.171, 7.098, 6.365], [3.167, 5.116, 10.575], [8.623, 6.225, 3.055], [3.016, 0.417, 9.522], [10.961, 6.88, 3.186]], "Ta": [[4.984, 4.758, 10.335], [2.764, 7.351, 2.75], [10.785, 11.241, 0.917], [4.356, 10.028, 2.392], [10.31, 5.857, 10.155], [4.473, 5.173, 6.825], [2.283, 9.98, 9.12], [7.77, 4.347, 6.484], [10.544, 11.057, 4.749], [8.791, 8.191, 8.631], [9.529, 7.726, 1.979], [4.189, 8.876, 6.944], [10.16, 5.267, 3.758], [5.362, 2.965, 4.539], [6.715, 2.417, 1.055], [10.192, 0.044, 8.655], [3.49, 1.93, 8.297], [2.845, 0.398, 5.1], [1.685, 4.834, 8.984], [8.207, 1.727, 4.371]]}}, "structure_relaxed_by_dft": {"cubic_cell_side_angstrom": 11.277, "positions_angstrom": {"Al": [[1.234, 8.893, 0.689], [1.903, 5.508, 0.509], [8.696, 2.708, 9.446], [7.061, 7.182, 10.759], [10.746, 3.413, 0.816], [6.737, 1.701, 7.114], [6.889, 7.581, 6.033], [7.404, 9.671, 3.713]], "Ba": [[11.26, 2.684, 6.558], [0.471, 7.122, 6.26], [6.144, 10.91, 9.937], [6.11, 6.038, 2.73], [2.649, 1.559, 0.512], [2.223, 3.942, 3.526]], "O": [[10.783, 9.198, 5.03], [7.182, 8.579, 9.746], [9.548, 10.994, 10.514], [8.295, 2.444, 6.285], [6.849, 8.224, 4.472], [8.753, 9.119, 2.761], [3.62, 2.107, 4.849], [1.045, 0.391, 4.723], [5.488, 6.503, 10.933], [0.865, 5.682, 10.271], [9.21, 5.059, 5.532], [1.835, 2.839, 9.159], [6.301, 1.316, 5.284], [6.102, 8.799, 7.051], [4.447, 8.034, 2.799], [3.313, 3.62, 7.296], [10.92, 1.681, 0.765], [10.466, 11.069, 2.744], [8.358, 11.024, 4.561], [5.186, 1.111, 7.787], [3.347, 0.199, 3.107], [0.269, 4.644, 4.751], [9.996, 1.869, 4.384], [3.931, 10.096, 5.421], [0.048, 4.906, 8.115], [4.254, 10.1, 0.542], [1.866, 8.763, 10.274], [6.053, 10.331, 2.821], [10.25, 0.261, 6.599], [8.431, 7.357, 6.867], [10.381, 7.488, 8.91], [1.111, 10.754, 0.433], [7.745, 1.731, 2.509], [4.452, 4.641, 4.943], [10.716, 8.943, 1.005], [8.787, 9.898, 8.089], [6.443, 5.842, 6.218], [4.155, 9.582, 8.649], [2.572, 0.907, 6.896], [10.097, 6.389, 0.389], [5.297, 2.976, 2.77], [9.863, 3.915, 10.57], [1.137, 3.992, 1.037], [5.947, 3.422, 6.687], [8.304, 4.083, 8.284], [5.345, 1.204, 0.643], [1.52, 7.143, 1.053], [3.224, 5.599, 1.875], [0.412, 10.72, 8.734], [2.18, 8.991, 7.297], [2.197, 6.695, 4.313], [9.949, 3.942, 2.295], [2.706, 5.901, 7.687], [8.261, 6.336, 9.711], [2.236, 9.155, 2.244], [7.762, 7.415, 1.02], [5.982, 4.157, 0.554], [5.351, 5.264, 8.536], [7.756, 2.316, 10.934], [4.531, 2.919, 9.735], [7.255, 3.649, 4.403], [7.838, 1.252, 8.48], [10.223, 1.961, 8.867], [4.239, 7.106, 6.292], [3.104, 5.031, 10.486], [8.556, 6.292, 3.175], [2.987, 0.44, 9.502], [10.939, 6.724, 3.026]], "Ta": [[4.963, 4.777, 10.323], [2.686, 7.286, 2.68], [10.615, 11.1, 0.848], [4.277, 9.961, 2.312], [10.154, 5.76, 9.971], [4.452, 5.231, 6.839], [2.176, 9.971, 8.958], [7.782, 4.37, 6.495], [10.468, 10.912, 4.691], [8.624, 8.11, 8.54], [9.45, 7.631, 1.935], [4.225, 8.893, 6.889], [10.06, 5.172, 3.689], [5.377, 2.951, 4.625], [6.579, 2.399, 1.118], [9.92, 0.133, 8.538], [3.554, 1.899, 8.33], [2.873, 0.374, 5.035], [1.771, 4.699, 8.831], [8.181, 1.722, 4.357]]}}, "run_times": ["melt and quench on the learned potential PET-MAD-S 1.6 (with VASP's single points, to correct its pressure), 6 runs (99 to 102 atoms): 6,696 to 7,727 s each on 4 vCPUs (AMD EPYC).", "r²SCAN+rVV10 relaxation in VASP, 6 runs (99 to 102 atoms): 530 to 1,729 s each on 16 vCPUs (AMD EPYC, Intel Xeon).", "r²SCAN response to a field in VASP, 4 runs (99 to 102 atoms): 1,496 to 3,084 s each on 16 vCPUs (AMD EPYC, Intel Xeon).", "r²SCAN+rVV10 force constants in VASP, 4 runs (99 to 102 atoms): 466 to 934 s each on 16 vCPUs (AMD EPYC, Intel Xeon).", "r²SCAN+rVV10 elastic constants in VASP, 6 runs (99 to 102 atoms): 766 to 1,276 s each on 16 vCPUs (AMD EPYC, Intel Xeon).", "HSE06 levels in VASP, 4 runs (99 to 102 atoms): 143 to 382 s each on 16 vCPUs (AMD EPYC).", "r²SCAN optical spectrum in VASP, 4 runs (99 to 102 atoms): 580 to 981 s each on 16 vCPUs (AMD EPYC, Intel Xeon)."]}